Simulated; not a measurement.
{"formula": "Ba2Pd4ZnAs3", "space_group": "P-4m2", "property": "relaxed structure and formation energy", "method": {"name": "r²SCAN", "program": "dft", "known_error": "On compounds other than oxides and halides in our tests, it missed measured formation enthalpies by 0.06 eV per atom and volumes by 1.6% on average. Its competing phases and elements may have used any of our builds. Put on one zero, their energies agreed within 0.13 meV per atom in nine of ten, but about one magnetic run in fifty ended in another state."}, "notes": ["A learned potential took the relaxation's first steps, and DFT finished it. No distortion of lower symmetry was looked for, except any that an order of spins or orbitals brings, so the crystal may be unstable against one.", "The hull is built from a list of measured and predicted phases of these elements, in the same method. Most of those were relaxed by a learned potential and then loosely by DFT, which in a few left the potential's cell as it was.", "In our tests the cohesive energies of 22 transition metals missed by 0.4 eV per atom on average, and a compound carries its elements' errors in proportion.", "The states at the Fermi level are averaged over about 0.1 eV.", "A label such as Pd1 counts that element's sites, in the structure's order.", "Our list of phases has no other structure of this formula, so none was compared."], "structure": {"cell": {"a": 4.518, "c": 10.241}, "sites": [["Ba", "2g", 0, 0.5, 0.2495], ["Pd", "1a", 0, 0, 0], ["Pd", "1b", 0.5, 0.5, 0], ["Pd", "2g", 0, 0.5, 0.6173], ["Zn", "1c", 0.5, 0.5, 0.5], ["As", "1d", 0, 0, 0.5], ["As", "2g", 0, 0.5, 0.8752]], "relaxed_in": "r²SCAN", "before_relaxation": {"source": "a calculated one from the Alexandria database", "space_group": "P-4m2", "cell": {"a": 4.553, "c": 10.324}, "sites": [["Ba", "2g", 0, 0.5, 0.2494], ["Pd", "1a", 0, 0, 0], ["Pd", "1b", 0.5, 0.5, 0], ["Pd", "2g", 0, 0.5, 0.6199], ["Zn", "1c", 0.5, 0.5, 0.5], ["As", "1d", 0, 0, 0.5], ["As", "2g", 0, 0.5, 0.875]]}}, "values": {"formation_energy_eV_per_atom": -0.801, "energy_above_hull_meV_per_atom": 68, "cohesive_energy_eV_per_atom": 3.86, "band_gap_eV": 0.0, "states_at_fermi_level_per_eV_per_atom": 0.52, "unenhanced_sommerfeld_coefficient_mJ_per_K2_per_mol_of_atoms": 1.22, "density_g_per_cm3": 7.87, "volume_Å3_per_atom": 20.9, "magnetic_order": "none", "dimensions_of_bonding": 3, "is_polar": false, "nearest_neighbours_Å": {"Pd–As": 2.56, "Pd–Zn": 2.56, "Ba–Pd": 3.41}, "neighbours": {"Ba": "8 Pd (4 at 3.41 and 4 at 3.47 Å), 2 Zn at 3.42 Å and 6 As (2 at 3.42 and 4 at 3.44 Å) [1 more As at 3.83 Å]", "Pd1 and Pd2": "4 As at 2.60 Å, 4 Pd at 3.19 Å and 4 Ba at 3.41 Å [PdAs₄ tetrahedron, angles 104 to 121°]", "Pd3": "2 Zn at 2.56 Å, 3 As (2 at 2.56 and 1 at 2.64 Å) and 4 Ba at 3.47 Å", "Zn": "4 Pd at 2.56 Å and 4 Ba at 3.42 Å", "As1": "4 Pd at 2.56 Å and 4 Ba at 3.42 Å [distorted AsPd₄Ba₄ triangular dodecahedron]", "As2": "5 Pd (4 at 2.60 and 1 at 2.64 Å) and 4 Ba at 3.44 Å"}, "lowest_mixture_of_other_formulas": [{"formula": "Ba3Pd4As4", "space_group": "Pmmm", "share_of_atoms": 0.55, "formation_energy_eV_per_atom": -0.976, "structure_is_by_analogy": true}, {"formula": "BaPd2As2", "space_group": "I4/mmm", "share_of_atoms": 0.25, "formation_energy_eV_per_atom": -0.852, "structure_is_from": "the Materials Project"}, {"formula": "PdZn", "space_group": "P4/mmm", "share_of_atoms": 0.2, "formation_energy_eV_per_atom": -0.596, "structure_is_from": "the Materials Project"}], "energy_above_that_mixture_meV_per_atom": 68}, "notes_on_the_results": {"notes": ["Through its 6 As, Ba shares faces with 2 Ba, edges with 2 Ba and 9 Pd, and corners with 8 Ba (Ba–As–Ba 124 to 136°) and 10 Pd. Through their 4 As, Pd1 and Pd2 each share edges with 4 Ba and 4 Pd, and corners with 8 Ba and 8 Pd (Pd–As–Pd 120 to 121°). Through its 3 As, Pd3 shares edges with 5 Ba, and corners with 2 Ba and 10 Pd (Pd–As–Pd 103 to 124°). That count leaves out Zn.", "The formation energy is relative to bcc Ba, fcc Pd (ferromagnetic in r²SCAN, unlike the real metal; the moments lower that metal by about 10 meV per Pd atom), hcp Zn and black As (not its usual form).", "No lower state came from starting with parallel or opposed spins."]}, "run_times": {"relaxation_and_ground_state": ["The learned potential PET-MAD, first guess at the structure, which DFT may not use (10 atoms): 12 s on 4 vCPUs (AMD EPYC).", "r²SCAN single point, 9 runs (10 atoms): from 16 s (192 k-points, light settings) to 35 s (192 k-points, spin-polarised, light settings) on 4 vCPUs (AMD EPYC), summing to 3.9 min.", "r²SCAN single point, 3 runs (20 atoms, spin-polarised, light settings): from 25 s (96 k-points) to 55 s (128 k-points) on 16 vCPUs (AMD EPYC), summing to 1.8 min.", "r²SCAN relaxation (10 atoms, 196 k-points, 5 steps): 13 s on 16 vCPUs (AMD EPYC).", "r²SCAN single point with band energies (10 atoms, 216 k-points, bands at 121 k-points): 20 s on 16 vCPUs (AMD EPYC).", "Together these used 53 vCPU-minutes."]}}